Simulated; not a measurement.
{"material": "amorphous Si₆₄N₁₈C₁₀H₈ at 2.535 g/cm³", "nominal_atomic_percent": {"C": 10.0, "H": 8.0, "N": 18.0, "Si": 64.0}, "how_its_cells_were_made": "Learned potentials (NEPs) cooled 6 melts of about 107 atoms (starting temperature 3400 to 3600 K) at 7.4 to 31 K/ps, at the stated density. Of several coolings of each, the amorphous one of lowest energy was annealed by the learned potential PET-MAD. The amorphous ones were 2 from NEP89 and 4 from the NEP fitted to PBEsol. VASP, in r²SCAN+rVV10 without spin, then relaxed each glass's atoms at 0 K. Springs hindered gas molecules from forming while it was hot. The density is an input. So fast a quench leaves far more dangling bonds than a real film has, and the composition may really crystallise or unmix.", "cell": "Number 1 of 6. One cell's values scatter about the glass's.", "atoms_in_the_cell": {"C": 11, "H": 9, "N": 19, "Si": 69}, "structure": {"method": "A learned potential's quench, last relaxed in r²SCAN+rVV10 by our DFT code.", "cubic_cell_side_angstrom": 11.539, "positions_angstrom": {"C": [[7.72, 3.75, 5.67], [5.4, 9.81, 6.42], [7.88, 7.94, 2.55], [5.54, 9.47, 2.97], [4.31, 0.47, 4.75], [2.26, 10.19, 6.44], [5.19, 0.52, 1.86], [1.27, 0.92, 4.35], [4.84, 0.58, 10.49], [10.39, 8.76, 4.49], [8.06, 11.19, 2.95]], "H": [[1.01, 4.67, 7.74], [1.11, 3.53, 0.52], [11.03, 6.54, 6.12], [10.79, 9.04, 3.5], [8.25, 10.08, 7.19], [3.2, 7.77, 5.36], [10.98, 3.45, 9.16], [2.26, 7.68, 7.54], [10.58, 2.06, 10.82]], "N": [[7.24, 0.62, 5.59], [6.62, 10.37, 9.03], [7.11, 5.22, 3.17], [0.78, 3.64, 4.97], [3.52, 10.1, 9.13], [4.82, 0.6, 7.59], [0.7, 2.04, 7.27], [3.13, 2.47, 6.22], [9.79, 1.92, 4.7], [8.38, 6.67, 5.18], [5.19, 6.89, 1.63], [10.24, 3.84, 6.72], [6.96, 10.21, 0.4], [5.55, 7.17, 4.54], [9.81, 4.54, 3.9], [4.34, 9.5, 0.29], [6.95, 2.38, 3.45], [2.92, 10.18, 3.48], [7.52, 9.24, 4.98]], "Si": [[0.49, 10.39, 7.3], [7.4, 2.55, 8.93], [2.36, 8.72, 2.62], [8.62, 5.94, 8.33], [0.72, 6.03, 10.9], [0.1, 7.51, 5.16], [9.9, 10.37, 10.25], [7.55, 7.09, 6.73], [7.97, 2.11, 4.85], [2.53, 11.16, 4.85], [10.09, 4.03, 2.22], [5.81, 8.88, 4.76], [0.02, 3.57, 7.8], [1.16, 6.69, 3.28], [1.44, 0.06, 0.31], [6.22, 3.82, 2.71], [4.78, 5.81, 0.23], [2.78, 5.03, 10.32], [5.14, 7.08, 9.85], [5.54, 3.8, 8.24], [4.47, 8.48, 1.74], [7.23, 9.69, 2.13], [0.71, 3.22, 1.93], [3.72, 8.83, 10.31], [10.52, 6.67, 9.44], [10.25, 9.61, 0.87], [3.86, 2.28, 7.8], [3.82, 1.87, 1.76], [5.97, 0.45, 9.03], [10.37, 10.39, 5.51], [9.26, 7.48, 1.35], [5.44, 6.17, 6.04], [2.54, 2.72, 9.73], [7.63, 9.77, 10.35], [10.57, 3.5, 5.05], [9.75, 0.06, 2.1], [4.35, 2.29, 11.1], [1.47, 8.21, 10.58], [2.99, 0.11, 9.95], [0.98, 9.42, 0.9], [4.17, 5.71, 8.29], [6.96, 9.39, 7.52], [8.65, 8.1, 4.26], [1.71, 4.44, 3.63], [10.91, 0.61, 4.15], [5.33, 10.96, 0.32], [11.33, 8.91, 9.06], [7.37, 7.45, 9.78], [4.52, 10.98, 3.2], [1.69, 1.22, 2.43], [6.0, 3.8, 0.36], [6.99, 1.09, 2.26], [2.09, 8.31, 6.19], [11.22, 0.77, 10.44], [8.78, 6.13, 11.04], [0.98, 0.82, 8.52], [11.15, 6.1, 1.54], [1.51, 2.25, 5.73], [4.33, 2.36, 4.94], [5.6, 0.12, 6.0], [8.16, 10.85, 4.85], [3.86, 10.36, 7.47], [3.93, 3.73, 3.17], [8.83, 2.19, 1.11], [6.36, 6.77, 2.95], [5.88, 3.87, 5.97], [8.11, 3.66, 10.92], [8.6, 3.81, 7.3], [8.28, 5.1, 4.47]]}}, "density": {"method": "It's an input.", "g_per_cm3": 2.54}, "pressure": {"method": "The static pressure at that density, in r²SCAN+rVV10 by our DFT code.", "known_error": "It was within 1.5 GPa of VASP's in 19 films. It depends on the quench, and isn't a prediction of a deposited film's stress.", "gpa": -1.0}, "thermal_conductivity": {"method": "Calculated by the harmonic theory of Allen and Feldman, in r²SCAN+rVV10 without spin, by our plane-wave PAW DFT code. That relaxed the cell's atoms again at its volume, to 0.003 eV/Å, and found its force constants by perturbation theory, at 500 eV and the k-point (¼, ¼, ¼). They were interpolated to 4×4×4 wavevectors, with the long-ranged forces of the Born charges. A mode's diffusivity sums its couplings to the others by the heat flux, and we gave that sum's delta function a Gaussian's standard deviation of 1.3 meV, which is four spacings of the lower half of the modes. The modes have Bose–Einstein statistics, and the structure is frozen at every temperature. Anharmonicity, the long free paths of sound waves, any electrons' heat and a film's interfaces are left out.", "known_error": "It failed its check, and can read far too low. For 17 films of silicon nitride, silicon and carbon at room temperature, it gave a median 0.7 of the measured value, and 0.4 to 1.0 for eight in ten. It told them apart no better than one constant does. Hydrogenated silicon came out at a third of the measured value, and a bulk diamond-like carbon at under a tenth. Three carbon films read 0.8 to 1.5 at room temperature, and 0.4 to 0.9 at 100 K.", "cautions": ["Some of these results are doubtful; see the notes after them."], "at_300_k_w_per_m_k": 0.805, "along_x_y_and_z_at_300_k_w_per_m_k": [0.818, 0.846, 0.753], "by_temperature_w_per_m_k": {"100 K": 0.399, "150 K": 0.57, "200 K": 0.682, "250 K": 0.755, "300 K": 0.805, "400 K": 0.866, "500 K": 0.9, "600 K": 0.92}, "notes_on_the_results": {"cautions": ["In this cell, halving or doubling the Gaussian changes the value at 100 K by 18%."]}}, "dielectric_response": {"method": "Perturbation theory in r²SCAN+rVV10 by our DFT code, on a shifted 2×2×2 mesh, with the ions' part from the harmonic modes at Γ. One soft mode can dominate that part in a cell.", "known_error": "These weren't checked against measurements, and defect levels in a quenched cell's gap can inflate them. In 16 cells the electronic constant was a median 7% above that of a method in VASP, and the static one 11%.", "electronic_dielectric_constant": 11.4, "static_dielectric_constant": 14.7, "mean_born_charges_e": {"C": -2.9, "H": -0.51, "N": -3.38, "Si": 1.46}}, "run_times": ["r²SCAN+rVV10 relaxation, perturbation theory with a field and Allen–Feldman sums in our DFT code (108 atoms): 907 s on 16 vCPUs (AMD EPYC)."]}